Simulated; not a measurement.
{"formula": "In3CrO6", "space_group": "P2_1/c", "property": "magnetic ordering temperature, exchange couplings and magnons", "method": {"name": "r²SCAN+U (U = 1 eV on Cr) fit to collinear orders' energies, with a classical Monte Carlo", "program": "The DFT code and UppASD 6.0.2", "known_error": "On oxides and fluorides with a U it was mostly too low, and came within a quarter of the measured ordering temperature for 7 of 9 in our first test but only 1 of 11 in a second, where it gave 0.1 to 2 times the measured one, and it was far too high for a ferromagnetic iodide."}, "notes": ["The couplings are from the energies of collinear orders, with the relaxed crystal held. 17 runs were made, in cells of up to 40 atoms. The k-meshes have 18 to 36 points.", "The magnons are from linear spin-wave theory without anisotropy.", "The Curie–Weiss temperature is much rougher than an ordering temperature, and can have the wrong sign where couplings compete.", "A coupling's neighbours are the number of such pairs that an atom of its first site has, on average.", "With the same couplings, quantum spins S would have mean-field and Curie–Weiss temperatures (S + 1)/S times as large as these classical ones.", "With a U the couplings and magnons may still be too strong. Classical spins order too low, which can hide that in the temperature.", "The remaining notes are on the crystal's structure and ground state.", "In our tests on oxides, the gap in r²SCAN with a U missed measured ones by 0.5 eV on average, and was about as often too wide as too narrow.", "r²SCAN+U can choose the wrong magnetic order, or give one to a crystal that really has none."], "caution": "The crystal's structure or ground state is in some doubt; see the notes after the results.", "values": {"neel_temperature_K": 2.5, "mean_field_temperature_K": 3.3, "curie_weiss_temperature_K": -2.8, "model_keeps_the_order": true, "magnon_bandwidth_meV": 0.59, "fastest_magnon_speed_km_per_s": 0.38, "slowest_magnon_speed_km_per_s": 0.22, "mean_spins_with_what_they_induce_μB": {"Cr": 3.0}, "chief_couplings": [{"pair": "Cr–Cr", "distance_Å": 5.28, "neighbours": 2, "spins": "opposed", "J_meV": -0.22}, {"pair": "Cr–Cr", "distance_Å": 5.47, "neighbours": 4, "spins": "opposed", "J_meV": -0.04}, {"pair": "Cr–Cr", "distance_Å": 5.47, "neighbours": 2, "spins": "parallel", "J_meV": 0.02}, {"pair": "Cr–Cr", "distance_Å": 5.51, "neighbours": 4, "spins": "parallel", "J_meV": 0.01}, {"pair": "Cr–Cr", "distance_Å": 7.6, "neighbours": 2, "spins": "opposed", "J_meV": -0.08}, {"pair": "Cr–Cr", "distance_Å": 7.93, "neighbours": 2, "spins": "opposed", "J_meV": -0.02}]}, "structure": {"cell": {"a": 5.278, "b": 5.473, "c": 9.562, "beta": 124}, "sites": [["In", "2a", 0, 0, 0], ["In", "4e", 0.2256, 0.0589, 0.7486], ["Cr", "2d", 0.5, 0, 0.5], ["O", "4e", 0.1276, 0.1843, 0.4278], ["O", "4e", 0.2413, 0.7021, 0.4197], ["O", "4e", 0.402, 0.0762, 0.264]], "relaxed_in": "r²SCAN+U (U = 1 eV on Cr)", "starting_structure": "a calculated one from the Alexandria database"}, "ground_state": {"method": "r²SCAN+U", "program": "dft", "energy_above_hull_meV_per_atom": 79, "magnetic_order": "antiferromagnetic"}, "notes_on_the_results": {"notes": ["They are fitted to E = −Σ J e·e over pairs of unit vectors, so a positive J favours parallel spins. There are 6 couplings, out to 7.9 Å, which take in those of longer bonds. The fit has no separate term for one bond within that reach, at 7.60 Å, so its coupling is either missing or taken in by others. The fit misses the energies by 0.01 meV per spin, where those energies span 0.79 meV per spin.", "All of one atom's couplings add up to: Cr +0.85 meV. In such a sum each counts as positive where it favours this order. In the model, parallel spins lie 0.79 meV per spin above this order, with the structure held.", "In the model this order is stable against every small turn, so no spiral, canting or other order lies lower.", "The remaining notes are on the crystal's structure and ground state.", "Another structure of this formula, one from Alexandria in space group R-3, lies 66 meV per atom below the crystal."]}, "run_times": {"this_property": ["r²SCAN+U single point, 16 runs (spin-polarised): from 7 s (40 atoms, 18 k-points) to 27 s (40 atoms, 24 k-points) on 16 vCPUs, summing to 4.1 min.", "r²SCAN+U single point (20 atoms, 36 k-points, spin-polarised): 24 s on 4 vCPUs (Intel Xeon).", "UppASD, classical Heisenberg Monte Carlo temperature scan with the model's ground state and spin waves (4 spins and 32 couplings per cell, supercells of some thousands of spins): 21 s on 16 vCPUs (AMD EPYC).", "Together these used 72 vCPU-minutes."]}}